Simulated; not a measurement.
{"material": "Ta(110) on TiAl-ended Ti₃AlC(001) (antiperovskite structure)", "family": "metal films on conducting carbides and nitrides", "design": {"metal": "Ta(110)", "substrate": "Ti3AlC(001):TiAl"}, "interface": "Ta(110) on TiAl-ended Ti₃AlC(001) (antiperovskite structure)", "metal_structure": "bcc", "model": "A clean film on a clean face, at 0 K. It is strained to a common cell with at least six of its atoms to a layer, and never to a smaller one or a multiple of that, even where the two lattices match, so it usually meets the face at many different sites. The work of adhesion is the work to part them, or twice the metal's surface energy if that is less. The contact angle follows from it by the Young–Dupré equation.", "method": "r²SCAN+rVV10 with PAW at 450 eV, in the DFT code. The learned potential PET-MAD searched for the face's reconstruction and the film's placing, and DFT relaxed the lowest that it found, with the ceramic's lower half held and the film's outer layers rigid. There is no dipole correction. Each material's crystal and surface energy, and an insulator's band edges, were calculated once beforehand, and aren't among this design's timed runs.", "check_against_measurements": {"summary": "The work of adhesion was compared with published wetting, mostly read at second hand (Samsonov 1980, Xiao 1996, Nicholas 1998, Frage 2002, and others). Nearly all is of liquid drops, whose works were divided by 0.78, the median ratio of the liquids' measured tensions to the calculated surface energies. Only six pairs on these crystals were scored, too few for a verdict. Changes between Ag, Cu, Co and Ni on TiN were 0.89 J/m² off, against 1.68 for predicting none. The one change of substrate was 2.7 J/m² off, against a single doubtful angle for Co on ZrN, so the least change is supported only for a change of metal. On TiN and TiC, Ag, Cu, Co and Sn came out 0.5 to 1.2 J/m² too high. Pairs that reacted in the laboratory or were disputed were left out, though some are allowed here, such as Co on TiC. The angle was not scored, and the height is unchecked. Those six are all on the rock salt structure. Two that were found later, Cu on Mo₂C and Ag on Ti₂SnC, were missed by 0.1 and 0.2 J/m². The second was calculated to wet fully, so its value is just twice silver's surface energy. The other structures are unchecked, as are films of Sb, Bi and compounds.", "properties": {"work of adhesion": {"bar": "missed, with an error in a change of 1.30 J/m² where at most 0.45 was allowed, on 4 independent changes where 8 were needed", "least_change_taken_as_resolved": "1.5 J/m²"}}}, "warnings": ["This face's ending names its highest atoms, or an ionic crystal's highest cation, which needn't make up its whole outer plane."], "work_of_adhesion_J_per_m2": 3.47, "work_to_part_J_per_m2": 3.47, "work_to_part_before_sides_relax_J_per_m2": 3.76, "work_to_part_by_PET_MAD_J_per_m2": 3.24, "given_back_as_sides_relax_J_per_m2": {"film": 0.13, "ceramic": 0.16}, "contact_angle_degrees": 78, "metal_surface_energy_J_per_m2": 2.86, "ceramic_surface_energy_mean_of_both_faces_J_per_m2": 2.25, "first_layer_above_highest_ceramic_atom_angstrom": 2.31, "first_layer_to_nearest_ceramic_atom": {"Ta–Ti": {"least_angstrom": 2.64, "mean_angstrom": 2.86, "film_atoms": 9, "film_atoms_near_the_least": 6, "near_means_within_angstrom": 0.35}, "Ta–Al": {"least_angstrom": 2.73, "mean_angstrom": 2.99, "film_atoms": 9, "film_atoms_near_the_least": 7, "near_means_within_angstrom": 0.35}, "Ta–C": {"least_angstrom": 4.6, "mean_angstrom": 4.75, "film_atoms": 9, "film_atoms_near_the_least": 7, "near_means_within_angstrom": 0.35}}, "in_the_top_angstrom_of_a_cell_of_the_bare_face": "1 Ti and 1 Al", "area_angstrom2": 69.2, "film_principal_strains": [0.0308, -0.0281], "angle_as_laid_between_film_shortest_in_plane_bond_and_face_shortest_repeat_degrees": 0.0, "k_mesh": [3, 3, 1], "crystals": ["Ti₃AlC is indexed in Pm-3m, with a = 4.160 Å, as DFT relaxed it. It started from the Materials Project's entry mp-3271, which PET-MAD relaxed first."], "structure_relaxed_by_PET_MAD": {"cell_angstrom": [[8.321, 0.0, 0.0], [0.0, 8.321, 0.0], [0.0, 0.0, 26.836]], "elements": ["Ti", "Ti", "Ti", "Ti", "Al", "Al", "Al", "Al", "Ti", "Ti", "Ti", "Ti", "Ti", "Ti", "Ti", "Ti", "C", "C", "C", "C", "Ti", "Ti", "Ti", "Ti", "Al", "Al", "Al", "Al", "Ti", "Ti", "Ti", "Ti", "Ti", "Ti", "Ti", "Ti", "C", "C", "C", "C", "Ta", "Ta", "Ta", "Ta", "Ta", "Ta", "Ta", "Ta", "Ta", "Ta", "Ta", "Ta", "Ta", "Ta", "Ta", "Ta", "Ta", "Ta", "Ta", "Ta", "Ta", "Ta", "Ta", "Ta", "Ta", "Ta", "Ta", "Ta", "Ta", "Ta", "Ta", "Ta", "Ta", "Ta", "Ta", "Ta"], "positions_angstrom": [[1.94, 6.402, 11.88], [2.224, 1.933, 11.88], [6.371, 6.047, 11.955], [6.111, 2.287, 11.955], [8.327, 8.443, 11.857], [8.539, 4.018, 11.954], [4.16, 8.214, 11.853], [3.945, 4.313, 11.952], [2.083, 0.001, 9.809], [2.083, 4.161, 9.818], [6.244, 0.001, 9.834], [6.243, 4.162, 9.822], [-0.019, 6.224, 9.818], [0.002, 2.098, 9.824], [4.153, 6.224, 9.825], [4.175, 2.091, 9.817], [2.061, 6.246, 9.807], [2.095, 2.078, 9.808], [6.235, 6.239, 9.851], [6.242, 2.084, 9.852], [2.08, 6.241, 7.746], [2.08, 2.08, 7.746], [6.24, 6.241, 7.746], [6.24, 2.08, 7.746], [0.0, 0.0, 7.746], [0.0, 4.16, 7.746], [4.16, 0.0, 7.746], [4.16, 4.16, 7.746], [2.08, 0.0, 5.813], [2.08, 4.16, 5.813], [6.24, 0.0, 5.813], [6.24, 4.16, 5.813], [8.321, 6.241, 5.815], [8.321, 2.08, 5.815], [4.16, 6.241, 5.815], [4.16, 2.08, 5.815], [2.08, 6.241, 5.5], [2.08, 2.08, 5.5], [6.241, 6.241, 5.5], [6.241, 2.08, 5.5], [10.402, 8.331, 14.127], [7.556, 7.385, 14.32], [13.018, 6.478, 14.181], [10.477, 11.124, 14.411], [7.784, 10.188, 14.179], [13.247, 9.283, 14.317], [10.327, 5.542, 14.418], [7.555, 12.97, 14.402], [13.247, 12.019, 14.407], [11.795, 7.405, 16.586], [8.999, 6.502, 16.651], [6.212, 5.578, 16.646], [11.803, 10.159, 16.652], [9.005, 9.257, 16.585], [6.239, 8.331, 16.627], [11.792, 12.954, 16.653], [9.009, 12.029, 16.65], [6.269, 11.085, 16.648], [10.399, 8.332, 19.006], [7.626, 7.408, 19.006], [13.173, 6.483, 19.006], [10.399, 11.106, 19.006], [7.626, 10.182, 19.006], [13.173, 9.257, 19.006], [10.399, 5.559, 19.006], [7.626, 12.955, 19.006], [13.173, 12.031, 19.006], [11.786, 7.408, 21.336], [9.012, 6.483, 21.336], [6.239, 5.559, 21.336], [11.786, 10.182, 21.336], [9.012, 9.257, 21.336], [6.239, 8.332, 21.336], [11.786, 12.955, 21.336], [9.012, 12.031, 21.336], [6.239, 11.106, 21.336]]}, "structure_relaxed_by_DFT": {"cell_angstrom": [[8.321, 0.0, 0.0], [0.0, 8.321, 0.0], [0.0, 0.0, 26.836]], "elements": ["Ti", "Ti", "Ti", "Ti", "Al", "Al", "Al", "Al", "Ti", "Ti", "Ti", "Ti", "Ti", "Ti", "Ti", "Ti", "C", "C", "C", "C", "Ti", "Ti", "Ti", "Ti", "Al", "Al", "Al", "Al", "Ti", "Ti", "Ti", "Ti", "Ti", "Ti", "Ti", "Ti", "C", "C", "C", "C", "Ta", "Ta", "Ta", "Ta", "Ta", "Ta", "Ta", "Ta", "Ta", "Ta", "Ta", "Ta", "Ta", "Ta", "Ta", "Ta", "Ta", "Ta", "Ta", "Ta", "Ta", "Ta", "Ta", "Ta", "Ta", "Ta", "Ta", "Ta", "Ta", "Ta", "Ta", "Ta", "Ta", "Ta", "Ta", "Ta"], "positions_angstrom": [[1.88, 6.27, 11.903], [2.283, 2.046, 11.898], [6.368, 6.054, 11.978], [6.11, 2.267, 11.977], [8.369, 8.459, 11.845], [8.465, 3.983, 11.884], [4.116, 8.185, 11.845], [4.019, 4.336, 11.88], [2.076, 0.0, 9.818], [2.084, 4.161, 9.807], [6.245, -0.0, 9.83], [6.236, 4.16, 9.808], [-0.016, 6.229, 9.806], [-0.001, 2.094, 9.814], [4.161, 6.233, 9.814], [4.176, 2.082, 9.802], [2.07, 6.24, 9.823], [2.09, 2.082, 9.821], [6.24, 6.248, 9.854], [6.241, 2.072, 9.853], [2.08, 6.241, 7.746], [2.08, 2.08, 7.746], [6.24, 6.241, 7.746], [6.24, 2.08, 7.746], [0.0, 0.0, 7.746], [0.0, 4.16, 7.746], [4.16, 0.0, 7.746], [4.16, 4.16, 7.746], [2.08, 0.0, 5.813], [2.08, 4.16, 5.813], [6.24, 0.0, 5.813], [6.24, 4.16, 5.813], [8.321, 6.241, 5.815], [8.321, 2.08, 5.815], [4.16, 6.241, 5.815], [4.16, 2.08, 5.815], [2.08, 6.241, 5.5], [2.08, 2.08, 5.5], [6.241, 6.241, 5.5], [6.241, 2.08, 5.5], [10.396, 8.335, 14.119], [7.548, 7.399, 14.279], [12.988, 6.469, 14.172], [10.49, 11.148, 14.42], [7.81, 10.193, 14.17], [13.238, 9.266, 14.28], [10.305, 5.538, 14.44], [7.55, 12.982, 14.368], [13.255, 12.004, 14.367], [11.799, 7.424, 16.553], [8.996, 6.506, 16.619], [6.208, 5.575, 16.609], [11.797, 10.163, 16.614], [8.998, 9.245, 16.552], [6.237, 8.334, 16.589], [11.797, 12.95, 16.624], [9.002, 12.037, 16.623], [6.268, 11.092, 16.61], [10.4, 8.333, 18.91], [7.626, 7.409, 18.91], [13.173, 6.484, 18.91], [10.4, 11.107, 18.91], [7.626, 10.182, 18.91], [13.173, 9.258, 18.91], [10.4, 5.56, 18.91], [7.626, 12.956, 18.91], [13.173, 12.031, 18.91], [11.786, 7.409, 21.24], [9.013, 6.484, 21.24], [6.239, 5.56, 21.24], [11.786, 10.182, 21.24], [9.013, 9.258, 21.24], [6.239, 8.333, 21.24], [11.786, 12.956, 21.24], [9.013, 12.031, 21.24], [6.239, 11.107, 21.24]]}, "run_times": ["search of a film's placings with PET-MAD (76 atoms): 53 s on 16 vCPUs (AMD EPYC).", "r²SCAN+rVV10 relaxation of a slab, 5 runs (36 to 76 atoms): 32 to 205 s each on 16 vCPUs (AMD EPYC, Intel Xeon)."]}